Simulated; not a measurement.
{"material": "amorphous Ta₄₁Hf₃₃Ge₂₆ oxide", "nominal_atomic_percent": {"Ge": 8.11, "Hf": 10.3, "O": 68.8, "Ta": 12.79}, "how_its_cells_were_made": "The learned potential PET-MAD-S 1.6 cooled 6 melts of about 99 atoms (starting temperature 4300 to 4500 K) at 94 to 98 K/ps, with its pressure corrected to DFT's, to 45% of their starting temperature, and then to 300 K in a few ps. VASP, in r²SCAN+rVV10 without spin, then relaxed each glass's atoms and volume at 0 K. Springs kept the hot anions from pairing. So fast a quench leaves more disorder than a real glass has, and the composition may really crystallise or unmix.", "cell": "Number 6 of 6. One cell's values scatter about the glass's.", "atoms_in_the_cell": {"Ge": 8, "Hf": 10, "O": 66, "Ta": 12}, "structure": {"method": "A learned potential's quench, last relaxed in r²SCAN+rVV10 by our DFT code.", "cubic_cell_side_angstrom": 11.073, "positions_angstrom": {"Ge": [[5.25, 2.53, 3.07], [10.68, 8.91, 2.87], [5.94, 8.92, 2.38], [10.87, 7.84, 6.56], [2.27, 9.7, 5.85], [8.46, 8.27, 8.33], [0.56, 7.38, 0.41], [2.47, 3.14, 10.75]], "Hf": [[10.44, 4.72, 5.16], [3.31, 6.28, 10.08], [0.87, 1.73, 5.72], [8.45, 3.39, 7.34], [2.21, 4.23, 7.62], [2.84, 3.99, 4.36], [8.39, 1.68, 4.23], [3.4, 0.76, 8.22], [10.85, 5.43, 9.15], [8.22, 4.07, 1.58]], "O": [[7.64, 7.77, 9.77], [8.33, 0.01, 5.51], [8.47, 4.9, 5.88], [9.82, 9.22, 6.15], [0.58, 4.59, 3.4], [9.16, 8.93, 3.71], [1.66, 2.37, 3.87], [4.82, 1.55, 1.74], [4.53, 2.35, 4.64], [5.81, 4.8, 5.1], [0.74, 9.03, 10.91], [0.98, 8.45, 3.76], [8.03, 0.29, 2.82], [3.69, 4.11, 6.2], [3.43, 10.46, 6.87], [8.26, 2.11, 0.92], [2.12, 2.11, 7.25], [10.26, 4.3, 7.52], [3.43, 4.5, 0.28], [5.76, 10.12, 1.14], [7.47, 7.23, 4.81], [7.2, 2.45, 5.77], [3.09, 10.61, 0.77], [1.99, 7.38, 1.54], [3.57, 1.91, 10.19], [3.69, 5.08, 8.64], [2.85, 5.97, 4.0], [10.15, 6.99, 10.4], [9.94, 2.54, 5.42], [9.78, 7.14, 7.86], [7.17, 7.84, 1.78], [10.85, 0.69, 7.18], [1.33, 8.58, 6.88], [1.15, 5.95, 7.92], [4.92, 1.89, 7.53], [10.23, 3.95, 1.11], [7.45, 8.84, 6.99], [8.27, 5.78, 0.61], [8.31, 1.34, 8.06], [4.51, 7.93, 2.55], [10.05, 1.84, 2.84], [1.72, 11.02, 9.13], [6.34, 3.86, 0.44], [4.28, 4.02, 2.71], [1.59, 2.54, 1.05], [8.61, 3.52, 9.45], [1.34, 3.69, 9.48], [9.54, 0.7, 10.53], [1.32, 10.98, 5.14], [4.98, 6.5, 0.12], [9.3, 9.77, 8.74], [10.29, 7.62, 1.67], [6.38, 9.54, 3.98], [6.58, 5.38, 2.55], [10.75, 6.63, 5.34], [8.72, 9.61, 0.72], [10.82, 10.5, 2.14], [3.06, 8.16, 9.61], [3.25, 8.78, 4.75], [6.6, 4.07, 7.67], [1.3, 6.02, 10.59], [6.38, 1.07, 10.3], [6.99, 2.83, 3.16], [4.29, 10.57, 9.61], [1.21, 4.02, 5.78], [8.93, 4.57, 3.49]], "Ta": [[2.76, 7.66, 3.29], [7.33, 5.44, 4.38], [8.1, 1.82, 10.08], [5.2, 5.01, 1.2], [8.49, 7.61, 0.42], [9.24, 0.2, 1.38], [2.37, 9.78, 10.3], [0.31, 3.09, 2.32], [5.5, 3.23, 6.42], [4.79, 0.38, 0.21], [7.88, 9.08, 5.05], [9.29, 10.93, 7.25]]}}, "density": {"method": "The volume that VASP's r²SCAN+rVV10 gave after the learned potential's quench.", "known_error": "It was 4% from the measured density (root mean square) in 45 oxide glasses and dense films.", "g_per_cm3": 6.84}, "thermal_conductivity": {"method": "Calculated by the harmonic theory of Allen and Feldman, in r²SCAN+rVV10 without spin, by our plane-wave PAW DFT code. That relaxed the cell's atoms again at its volume, to 0.003 eV/Å, and found its force constants by perturbation theory, at 500 eV and Γ. They were interpolated to 4×4×4 wavevectors, with the long-ranged forces of the Born charges. A mode's diffusivity sums its couplings to the others by the heat flux, and we gave that sum's delta function a Gaussian's standard deviation of 1.2 meV, which is four spacings of the lower half of the modes. The modes have Bose–Einstein statistics, and the structure is frozen at every temperature. Anharmonicity, the long free paths of sound waves, any electrons' heat and a film's interfaces are left out.", "known_error": "It usually reads low, and it failed its check on films. For about 55 bulk oxide glasses at room temperature, it gave a median 0.8 of the measured value, and 0.65 to 1.1 for eight in ten. About a quarter of those were measured as diffusivities, which we multiplied by our own heat capacities. For 19 oxide and nitride films the median was 0.8 too, but that range was 0.5 to 1.6, and it predicted the changes between one laboratory's films no better than assuming none. In–Zn and In–Ga–Zn oxides read 0.45 to 0.75, and no oxide of Hf or Zr could be checked. Other temperatures are nearly unchecked, and the cold values can be much lower still, as Si₃N₄'s was at 100 K.", "at_300_k_w_per_m_k": 0.62, "along_x_y_and_z_at_300_k_w_per_m_k": [0.575, 0.64, 0.645], "by_temperature_w_per_m_k": {"100 K": 0.326, "150 K": 0.435, "200 K": 0.515, "250 K": 0.575, "300 K": 0.62, "400 K": 0.681, "500 K": 0.716, "600 K": 0.739}}, "dielectric_response": {"method": "Perturbation theory in r²SCAN+rVV10 by our DFT code, on a shifted 2×2×2 mesh, with the ions' part from the harmonic modes at Γ. One soft mode can dominate that part in a cell.", "known_error": "These weren't themselves checked against measurements. In 356 oxide cells both constants were a median 2% above those of a method in VASP, whose static constant erred by about 25% against measured oxides. That one was 1.6 to 1.8 times too high for five of nine films with much La or Zr, and only 0.4 to 0.6 of the four highest measured constants, those of Nb₂O₅, SrTa₂O₆, LaLuO₃ and a bismuth borate.", "electronic_dielectric_constant": 3.71, "static_dielectric_constant": 13.5, "mean_born_charges_e": {"Ge": 3.77, "Hf": 4.98, "O": -2.23, "Ta": 5.6}}, "run_times": ["r²SCAN+rVV10 relaxation, perturbation theory with a field and Allen–Feldman sums in our DFT code (96 atoms): 681 s on 16 vCPUs (AMD EPYC)."]}